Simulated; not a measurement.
{"material": "amorphous Ta₇₄Ti₂₆ oxide", "family": "optical oxide films and glasses", "design": {"base": "Ta", "second": "Ti", "second_percent": 26, "third": null, "third_percent": 0, "fourth": null, "fourth_percent": 0}, "nominal_atomic_percent": {"O": 70.33, "Ta": 21.96, "Ti": 7.72}, "method": "One cell of this glass, which learned potentials quenched from the melt and DFT then relaxed. One cell's values scatter about the glass's. Springs kept the hot anions from pairing. So fast a quench leaves more disorder than a real glass has, and the composition may really crystallise or unmix. VASP then calculated the cells in r²SCAN+rVV10 at one k-point, without spin. A cell counts as relaxed if no force is over 0.15 eV/Å. A learned potential proposes how the ions follow a strain or a field, and directions in which it slides are pinned. That can leave one cell's modulus a fifth too high. The moduli are Voigt's averages, an upper bound. Neighbours are counted within 1.32 times the cation's usual distance to its three nearest anions, and their means are over the cations. The mean bond length averages each kind of bond's median. The formation energy is from the elements' crystals and molecules, whose runs had their own cutoff and k-meshes, with no correction. The electrons' responses are plain r²SCAN's. The spectrum is of independent electrons on a finer mesh, with the empty bands raised by HSE06's shift. Tauc's line is fitted where α is 30,000 to 200,000 per cm, and no gap is given where it ends well below the cells' lowest transitions. The index is at 633 nm, from ε∞ in a finite field, with that spectrum's dispersion.", "check_against_measurements": {"summary": "Against measurements on dense films and bulk glasses of oxides and oxynitrides, this method's mean error, and its root-mean-square error in a change, were: density 1% low and 5% (45 cases); Young's modulus 18% low and 21% (29 cases); index 1% high and 3% (34 cases); dielectric constant κ 3% low and 37% (76 cases); Tauc gap 13% low and 23% (31 cases, and 1 with no value). Over amorphous materials of all sorts, they were 1% high and 2% for 50 bond lengths, and 1% high and 13% for 53 coordination numbers. No formation energy or thermal conductivity was compared.", "properties": {"density": {"bar": "met", "least_change_taken_as_resolved": "12%"}, "Young's modulus": {"bar": "missed, with an error in a change of 21% (23% among films), against a bar of 11% and 64% for predicting no change", "least_change_taken_as_resolved": "26%"}, "refractive index": {"bar": "missed, with an error in a change of 4.1% among films, against a bar of 3.5% and 19% for predicting no change", "least_change_taken_as_resolved": "7%"}, "dielectric constant κ": {"bar": "missed, with an error in a change of 37% (45% among films), against a bar of 15% and 90% for predicting no change", "least_change_taken_as_resolved": "57%"}, "Tauc gap": {"bar": "missed, with an error in a change of 23%, against a bar of 9% and 39% for predicting no change", "least_change_taken_as_resolved": "26%"}, "mean bond length": {"bar": "missed, with an error in a change of 2.7% among films, against a bar of 2% and 22% for predicting no change", "least_change_taken_as_resolved": "4%"}, "mean coordination number": {"bar": "missed, with an error in a change of 13% (15% among films), against a bar of 10% and 69% for predicting no change", "least_change_taken_as_resolved": "17%"}}}, "atoms_in_the_cell": {"O": 71, "Ta": 22, "Ti": 8}, "density_g_per_cm3": 6.883, "youngs_modulus_gpa": 104.851, "mean_coordination": 5.6, "mean_bond_length_angstrom": 1.937, "formation_energy_ev_per_atom": -3.089, "bulk_modulus_gpa": 88.37, "shear_modulus_gpa": 40.258, "failures": [], "structure_from_the_learned_potential": {"cubic_cell_side_angstrom": 11.078, "positions_angstrom": {"O": [[7.463, 8.444, 8.293], [1.801, 10.161, 7.764], [2.952, 10.173, 1.625], [1.061, 1.043, 6.374], [0.211, 9.647, 0.826], [9.363, 6.345, 8.155], [9.153, 4.447, 0.021], [10.604, 0.192, 8.144], [0.336, 8.07, 8.537], [4.72, 1.454, 10.406], [9.413, 9.537, 9.759], [1.31, 5.712, 4.484], [4.641, 4.565, 6.369], [4.068, 6.704, 5.299], [8.816, 4.57, 4.829], [5.353, 9.237, 0.86], [8.062, 10.634, 5.077], [9.349, 9.854, 2.534], [1.692, 0.433, 10.317], [6.857, 4.349, 9.913], [0.556, 2.556, 8.677], [9.256, 1.841, 9.914], [4.698, 1.591, 6.041], [7.355, 11.07, 10.402], [10.894, 7.094, 0.318], [6.247, 2.563, 7.561], [4.478, 9.154, 3.856], [6.327, 7.972, 5.833], [5.203, 9.893, 9.273], [2.804, 7.069, 9.399], [8.341, 1.254, 2.84], [5.495, 6.856, 10.719], [3.796, 8.597, 7.351], [7.852, 0.608, 7.599], [8.202, 8.058, 0.726], [7.486, 3.416, 2.268], [5.32, 6.694, 7.959], [10.07, 1.847, 4.632], [6.959, 5.831, 1.612], [4.407, 4.06, 9.02], [6.882, 8.534, 3.082], [4.763, 6.955, 2.276], [10.159, 6.72, 5.681], [5.929, 0.293, 4.222], [2.744, 2.701, 0.989], [2.144, 6.225, 6.921], [5.173, 2.942, 3.296], [7.345, 5.202, 6.877], [3.16, 1.803, 8.298], [3.189, 5.048, 10.853], [11.018, 10.394, 4.693], [7.339, 2.314, 4.947], [6.281, 5.425, 4.248], [0.533, 5.083, 9.797], [2.504, 3.445, 6.202], [1.26, 4.96, 1.546], [5.84, 0.736, 1.542], [3.578, 4.899, 3.588], [9.687, 9.253, 6.836], [10.289, 3.582, 2.573], [9.086, 3.778, 8.159], [5.855, 10.28, 6.488], [1.112, 8.497, 5.983], [2.502, 7.512, 0.917], [0.745, 1.074, 2.084], [1.938, 8.189, 3.471], [5.324, 3.939, 0.893], [0.188, 2.807, 0.239], [1.444, 2.901, 3.858], [10.932, 4.046, 6.314], [10.412, 7.463, 2.969]], "Ta": [[0.483, 7.31, 4.477], [1.527, 0.955, 8.536], [3.369, 8.455, 2.347], [10.464, 3.571, 9.864], [0.264, 10.235, 6.546], [5.668, 8.879, 7.747], [1.004, 3.035, 2.005], [5.75, 6.136, 5.932], [9.433, 8.217, 8.371], [8.872, 0.262, 9.113], [5.216, 4.769, 2.829], [9.964, 8.398, 1.367], [9.464, 5.182, 6.552], [5.632, 10.896, 10.919], [6.427, 7.719, 1.424], [8.885, 3.103, 3.674], [4.051, 3.185, 10.85], [1.456, 6.108, 0.123], [6.567, 1.07, 6.12], [2.069, 7.891, 7.727], [9.384, 0.018, 3.912], [4.413, 6.029, 9.54]], "Ti": [[4.176, 2.879, 7.149], [2.934, 5.258, 5.436], [6.075, 9.441, 4.497], [0.888, 2.698, 5.563], [1.424, 10.936, 0.966], [6.372, 1.594, 2.99], [7.276, 3.915, 8.239], [7.501, 4.389, 0.618]]}}, "structure_relaxed_by_dft": {"cubic_cell_side_angstrom": 10.988, "positions_angstrom": {"O": [[7.475, 8.51, 8.417], [1.75, 10.017, 7.739], [3.14, 10.259, 1.574], [0.977, 0.921, 6.254], [0.547, 9.542, 0.855], [9.263, 6.291, 8.071], [8.859, 4.344, 10.802], [10.469, 0.089, 8.121], [0.384, 7.935, 8.575], [4.688, 1.367, 10.296], [9.49, 9.377, 10.001], [1.269, 5.91, 4.357], [4.554, 4.571, 6.336], [3.958, 6.708, 5.199], [8.645, 4.643, 4.682], [5.328, 9.135, 1.033], [8.181, 10.192, 4.71], [9.283, 9.979, 2.045], [1.608, 0.49, 10.258], [6.433, 4.662, 9.771], [0.443, 2.502, 8.491], [9.127, 1.792, 9.857], [4.606, 1.627, 6.093], [7.28, 10.867, 10.419], [10.92, 7.05, 0.15], [6.173, 2.681, 7.62], [4.633, 9.145, 3.828], [6.332, 7.914, 5.857], [5.103, 9.74, 9.294], [2.845, 6.845, 9.362], [8.205, 1.242, 2.88], [5.507, 7.006, 10.654], [3.798, 8.504, 7.326], [7.77, 0.625, 7.625], [8.153, 7.788, 0.621], [7.378, 3.369, 2.316], [5.345, 6.643, 7.92], [10.034, 1.747, 4.539], [6.774, 5.659, 1.559], [4.075, 3.934, 8.944], [6.988, 8.347, 3.119], [4.744, 6.897, 2.293], [10.023, 6.768, 5.491], [6.0, 0.335, 4.35], [2.614, 2.533, 0.941], [2.103, 6.106, 6.877], [5.082, 2.916, 3.414], [7.28, 5.212, 6.753], [3.066, 1.716, 8.23], [3.456, 5.048, 0.026], [10.901, 9.952, 4.562], [7.372, 2.334, 5.084], [6.156, 5.396, 4.161], [0.632, 4.974, 9.71], [2.397, 3.433, 6.148], [1.302, 4.904, 1.461], [5.742, 0.724, 1.597], [3.46, 4.851, 3.506], [9.597, 9.076, 6.885], [10.14, 3.617, 2.553], [8.985, 3.771, 8.05], [5.924, 10.219, 6.53], [1.144, 8.375, 6.005], [2.543, 7.508, 0.968], [0.585, 1.052, 2.163], [2.005, 8.355, 3.455], [5.331, 3.583, 0.901], [0.071, 2.796, 0.221], [1.412, 2.942, 3.821], [10.788, 4.044, 6.113], [10.358, 7.635, 2.724]], "Ta": [[0.436, 7.537, 4.285], [1.439, 0.88, 8.471], [3.498, 8.513, 2.36], [10.372, 3.573, 9.682], [0.234, 10.064, 6.477], [5.675, 8.792, 7.755], [0.896, 3.054, 1.958], [5.617, 6.109, 5.83], [9.428, 8.102, 8.471], [8.772, 0.196, 9.14], [5.111, 4.688, 2.755], [9.944, 8.456, 0.999], [9.365, 5.246, 6.35], [5.532, 10.737, 10.92], [6.458, 7.609, 1.465], [8.779, 3.058, 3.697], [3.938, 3.052, 10.736], [1.621, 6.12, 0.071], [6.444, 1.168, 6.225], [2.107, 7.752, 7.714], [9.44, 10.93, 3.632], [4.607, 5.902, 9.556]], "Ti": [[3.978, 2.95, 7.141], [2.777, 5.252, 5.295], [6.271, 9.363, 4.522], [0.802, 2.624, 5.47], [1.534, 10.97, 1.042], [6.277, 1.584, 3.026], [7.21, 4.052, 8.185], [7.287, 4.237, 0.584]]}}, "run_times": ["melt and quench on the learned potential PET-MAD-S 1.6 (with VASP's single points, to correct its pressure), 6 runs (98 to 101 atoms): 7,292 to 8,422 s each on 4 vCPUs (AMD EPYC).", "r²SCAN+rVV10 relaxation in VASP, 6 runs (98 to 101 atoms): 612 to 6,377 s each on 16 vCPUs (AMD EPYC).", "r²SCAN response to a field in VASP, 4 runs (98 to 101 atoms): 1,317 to 2,195 s each on 16 vCPUs (AMD EPYC, Intel Xeon).", "r²SCAN response to a field in VASP (again, by damped steps, as the Born charges had missed their sum rule), 2 runs (101 atoms): 2,015 to 2,637 s each on 16 vCPUs (Intel Xeon).", "r²SCAN+rVV10 force constants in VASP, 4 runs (98 to 101 atoms): 597 to 1,567 s each on 16 vCPUs (AMD EPYC, Intel Xeon).", "r²SCAN+rVV10 elastic constants in VASP, with no result: 1,687 s on 16 vCPUs (AMD EPYC).", "HSE06 levels in VASP, 4 runs (98 to 101 atoms): 348 to 544 s each on 16 vCPUs (AMD EPYC).", "r²SCAN optical spectrum in VASP, 4 runs (98 to 101 atoms): 574 to 835 s each on 16 vCPUs (AMD EPYC, Intel Xeon).", "r²SCAN+rVV10 elastic constants in VASP, 5 runs (98 to 101 atoms): 982 to 1,559 s each on 16 vCPUs (AMD EPYC, Intel Xeon)."]}